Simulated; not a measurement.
{"formula": "La12Co6Cu", "space_group": "Im-3", "property": "magnetocrystalline anisotropy and orbital moments", "method": {"name": "r²SCAN with spin–orbit coupling, in the projected form, by second variation, summed by tetrahedra", "program": "dft", "known_error": "On 20 ferromagnetic metals in our tests, given their measured structures and orders, it had the measured easy direction for 16 and the anisotropy constant within a factor of two for 10, but another order can reverse its sign. r²SCAN has no unique form for spins that can tilt. On 60 random magnets with small cells, in the DFT code but with smearing, older PAW data and coarser k-meshes, the spin–orbit part in its multicollinear form, which we trust less, differed from the projected form's by a median of 21%, and had the other sign for 6. In the projected form, second variation came within 10% of self-consistent runs for 56 of the 58 of those that had both."}, "notes": ["In the calculated order, spins are parallel out to 2.28 Å, and opposed in 2/3 of the Co–Co pairs at 4.08 Å. The real crystal's pattern can be another.", "The anisotropy is for 0 K, and includes the dipolar energy. We haven't tested the orbital moments against measurements.", "The remaining notes are on the crystal's structure and ground state.", "r²SCAN puts the magnetic metals Cr, Fe and Co too low in energy beside many of their compounds, so one that has been made can seem unstable, most of all where that element is among its competing phases.", "r²SCAN can give a metal moments that are too large, or that the real one lacks, and can choose the wrong order."], "caution": "The crystal's structure or ground state is in some doubt; see the notes after the results.", "values": {"anisotropy_constant_MJ_per_m3": 0.13, "anisotropy_energy_meV_per_magnetic_atom": 0.072, "easy_axis": "c", "hard_axis": "b", "direction_is_clear_of_the_k_point_error": true, "orbital_moments_μB": {"spins along c": {"La": -0.004, "Co": 0.042}, "spins along a": {"La": -0.002, "Co": 0.042}}}, "structure": {"cell": {"a": 10.107}, "sites": [["La", "24g", 0, 0.1919, 0.3083], ["Co", "12e", 0.1127, 0, 0.5], ["Cu", "2a", 0, 0, 0]], "relaxed_in": "r²SCAN", "starting_structure": "a calculated one from the Alexandria database"}, "ground_state": {"method": "r²SCAN", "program": "dft", "energy_above_hull_meV_per_atom": 92, "magnetic_order": "ferrimagnetic", "kind_of_order_is_decided_in_this_method": false}, "notes_on_the_results": {"notes": ["Spin–orbit coupling is added to the collinear state by second variation. In r²SCAN the spin moments within atomic spheres are La 0.00 and −0.07; Co 0.91, 0.87 and −0.96 μB.", "The easiest direction is c. Spins along a cost 0.072 meV per magnetic atom more, and along b, the hardest, 0.101. The barrier between the first two is K = 0.135 MJ/m³, to within about 0.012 from the k-points and how they are summed. The order has less symmetry than the crystal, and these directions are for one of its domains.", "In meV per magnetic atom, the energy along a less that along c is made of +0.068 from spin–orbit coupling in second variation with smearing, +0.004 from removing the smearing and +0.000 from the dipolar fields between the atoms (without a sample's shape). Half the change in each element's spin–orbit energy is La +0.021, Co +0.046, Cu +0.000. That splits what two elements cause together equally between them, and would add up to the first part if second order were exact.", "Orbital moments are means over a site's atoms, projected on orthogonalised (Löwdin) atomic orbitals, in second variation, and positive where parallel to the atom's spin.", "The dipolar part is summed over the spin density of the run without spin–orbit coupling. It leaves out each atom's field on itself, taking an atom to be all the points that lie nearest to it.", "In its projected form, r²SCAN sees the spin density only along the direction that is being tested, so a tilt of the spins away from that direction has no exchange field.", "The finest k-mesh has 1,000 points. The directions' energies are summed on it by tetrahedra, which have no smearing but converge more slowly with the k-mesh. The density, the spin and orbital moments and the elements' shares have a Gaussian smearing of 0.1 eV. The PAW data and the cutoff, of 561 eV, are the defaults of the DFT code.", "The remaining notes are on the crystal's structure and ground state.", "The magnetic order is undecided, since the lowest states are too close to rank with confidence.", "A non-collinear magnetic order, of which none was calculated, is likely to be lower."]}, "run_times": {"this_property": ["r²SCAN single point (19 atoms, 5×5×5 k-mesh, spin-polarised): 70 s on 8 vCPUs (Intel Xeon).", "NumPy and SciPy, dipolar sum over the spin density: 12 s on 8 vCPUs (Intel Xeon).", "r²SCAN single point with force-theorem magnetic anisotropy, continued from the converged state (19 atoms, 5×5×5 k-mesh, 10×10×10 k-mesh for the non-self-consistent bands, spin-polarised): 10 min on 8 vCPUs (Intel Xeon).", "Together these used 91 vCPU-minutes."]}}